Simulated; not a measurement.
{"property": "cleavage", "host": "NbAl3", "host_structure": "D0₂₂", "plane": "(1 1 0)", "series": ["The cleavage of D0₂₂ NbAl3", "The cleavage of D0₂₂ crystals on (1 1 0)"], "definition": "The work of separation is the energy to part the crystal at a cut, per unit area, and so is the sum of the two new faces' energies. The rigid one moves the two sides apart with no atom relaxed, and the traction is its slope with the opening. The cut is the one with the lowest relaxed work that was found in the plane's own cell, and the lowest work also counts any wider cell that was searched. Griffith's toughness is the stress intensity at which a sharp mode-I crack on this plane releases the lowest work, by anisotropic elasticity in plane strain. It is given as a range over the directions of the crack's front. It leaves out lattice trapping and plastic flow, so a ductile metal's real toughness is far higher. The z axis is the plane's normal, so a slab's upper face is (1 1 0).", "method": "r²SCAN in VASP 6.6.1 (a patched build), on 24 atoms that are 16.3 Å thick, in a cell of 5.07 × 5.07 Å at 65°, with about 12.5 Å of vacuum once they're apart. The learned potential PET-MAD ranked 9 cuts of the plane's own cell, and searched the lowest for other forms, in 186 relaxations from shakes and bursts of heat. It searched 2 doubled cells likewise, for reconstructions and stepped cuts, in 956 more. r²SCAN then relaxed the starts that are listed, and every value and structure here is DFT's. No atom was added or removed, and a reconstruction of a longer period would be missed. Proposed forms in which a layer peels off were left out, since in a metastable crystal they begin another phase. So were clean faces on which the search's heat or hard shakes had put an atom on another element's site, or sunk one metal below another, which takes diffusion. The slab's middle, with 8 of its atoms, was held as in the crystal. The rest was relaxed on 36 k-points, and the energy is on 100 k-points, with Methfessel–Paxton smearing of 0.2 eV and, where its faces differ, a dipole correction. A relaxation had that only if the slab has a gap and its two vacuum levels differ by over 1 eV. The closed cell has the same points in the plane, and its cut was opened by lengthening its third vector, with fewer points along that as it opens, which can move the curve's tail by up to 3% of the work. All values are from plane waves to 600 eV and the PAW datasets Nb_sv_GW and Al. Stresses were corrected for the basis's Pulay stress. Moments, parallel on each face, were tried on any d elements among the atoms that lose bonds. A magnetic state is given if it's over 4 meV lower, so where moments are just setting in, a traction can be too high by a few per cent of the peak. PBEsol, RPBE and r²SCAN+rVV10 repeated the key energies, and the traction at r²SCAN's peak, as single points on its structures, strained to their own lattices, but for r²SCAN+rVV10, which is on r²SCAN's. The other functionals had the starting moments of r²SCAN's magnetic states, and tried no others. Bader's charges are from critic2. Neighbours are listed out to 3.31 Å, or to 1.22 times the nearest one's distance if that is more, and gaps are those on the k-mesh. There is no spin–orbit coupling, zero-point motion or temperature.", "known_errors": "The main method missed its check against published measurements, most of them taken from abstracts or at second hand: Griffith's toughness was off by 64% (1.3 MPa√m) at the median of 12 measured planes of metallic crystals, and too low in 9, as plastic flow adds to the real one, and the order was right in 60% of the pairs whose measurements differ by over 30%. The plane of lowest toughness was one that is seen to cleave most readily in 36 of 47 crystals. In a sample of planes, a finer k-mesh or a thicker slab moved the work by under 1%, but by 3% where a face reconstructs deeply. Single points in a second code, our DFT code, on the same structures gave most works within 2%, and all within about 4%. With dispersion a slab still attracts its images: twice the vacuum raised such functionals' works by up to 0.013 J/m², which is 3% of a layered crystal's. A harder search of the wider cells was then added wherever a wider form competes, except in metallic elements, but such a plane may have a still lower one. The traction is that of the cut of the lowest rigid work, and on the learned potential another cut's peak is over 10% lower in 4% of planes.", "doubts": ["Some of these results are doubtful; see the notes after them."], "rigid_work_of_separation_J_per_m2": {"r2SCAN": 4.54, "PBEsol": 4.61, "RPBE": 3.91, "r2SCAN+rVV10": 4.92}, "relaxed_work_of_separation_J_per_m2": {"r2SCAN": 4.27, "PBEsol": 4.33, "RPBE": 3.63, "r2SCAN+rVV10": 4.66}, "agreement_on_the_lowest_work": "The methods span 1.03 J/m², or 24% of their mean size.", "peak_traction_GPa": {"r2SCAN": 32.1, "PBEsol": 31.1, "RPBE": 27.9, "r2SCAN+rVV10": 32.7}, "agreement_on_the_traction": "The methods span 4.8 GPa, or 16% of their mean size.", "opening_at_the_peak_r2SCAN_ang": 0.65, "Griffith_toughness_r2SCAN_MPa_sqrt_m": [1.08, 1.14], "stiffness_along_the_normal_r2SCAN_GPa": 333, "cut": {"bonds_broken_in_the_cell": "2 Nb–Al of 2.71 Å, 2 Al–Al of 2.71 Å, 4 Nb–Al of 2.87 Å, 4 Al–Al of 2.87 Å", "outermost_atoms": "2 Al on the upper face and 1 Nb + 1 Al on the lower", "gap_between_its_atomic_planes_ang": 1.35, "bonds_broken_per_nm2": 51.7, "rigid_work_per_broken_bond_r2SCAN_eV": 0.55}, "perfect_crystal_r2SCAN": {"space_group": "I4/mmm (139)", "conventional_cell_to_which_the_indices_refer": {"a_ang": 3.832, "c_ang": 8.572}, "atoms": [{"element": "Nb", "neighbours_ang": "4 Al at 2.710, 8 Al at 2.875", "bader_charge_e": -0.6}, {"element": "Al", "neighbours_ang": "4 Nb at 2.710, 8 Al at 2.875", "bader_charge_e": 0.32}, {"element": "Al", "neighbours_ang": "4 Al at 2.710, 4 Al at 2.875, 4 Nb at 2.875", "bader_charge_e": 0.14}]}, "rigid_opening_r2SCAN": {"columns": ["opening_ang", "energy_J_per_m2", "traction_GPa", "largest_moment_muB"], "rows": ["0 | 0.0 | 0.01 | –", "0.15 | 0.13 | 16.0 | –", "0.3 | 0.448 | 25.5 | –", "0.45 | 0.872 | 30.3 | –", "0.6 | 1.342 | 32.0 | –", "0.65 | 1.502 | 32.1 | –", "0.8 | 1.977 | 31.2 | –", "1.05 | 2.702 | 26.0 | –", "1.4 | 3.427 | 16.7 | 0.63", "1.9 | 4.0 | 7.43 | 0.48", "2.6 | 4.32 | 2.73 | –", "3.6 | 4.472 | 0.82 | 0.45", "apart | 4.539 | – | 0.48"]}, "starts_on_the_coarser_mesh_r2SCAN": [{"start": "the rigid cut", "work_J_per_m2": 4.27, "ended": "as the one given"}, {"start": "the rigid cut", "cut": {"bonds_broken_in_the_cell": "4 Nb–Al of 2.71 Å, 4 Al–Al of 2.71 Å, 4 Nb–Al of 2.87 Å, 8 Al–Al of 2.87 Å", "outermost_atoms": "1 Al on both faces", "shape": "the sides interlock by 1.35 Å"}, "work_J_per_m2": 7.04}, {"start": "the rigid cut", "cut": {"bonds_broken_in_the_cell": "4 Nb–Al of 2.71 Å, 2 Al–Al of 2.71 Å, 4 Nb–Al of 2.87 Å, 12 Al–Al of 2.87 Å", "outermost_atoms": "2 Al on the upper face and 1 Al on the lower", "shape": "the sides interlock by 1.35 Å"}, "work_J_per_m2": 7.13}, {"start": "the potential's lowest", "work_J_per_m2": 4.27}, {"start": "the potential's lowest", "cut": {"bonds_broken_in_the_cell": "4 Nb–Al of 2.71 Å, 2 Al–Al of 2.71 Å, 4 Nb–Al of 2.87 Å, 12 Al–Al of 2.87 Å", "outermost_atoms": "2 Al on the upper face and 1 Al on the lower", "shape": "the sides interlock by 1.35 Å"}, "work_J_per_m2": 4.89}, {"start": "a shake of the best", "work_J_per_m2": 4.27}, {"start": "the potential's lowest", "cells": 2, "cut": "another, which is stepped", "work_J_per_m2": 4.31}], "relaxed_slab_r2SCAN": {"work_function_eV": {"upper_face": 3.95, "lower_face": 4.17}, "outermost_atoms_of_the_upper_face": [{"element": "Al", "depth_ang": 0.0, "moved_outwards_ang": -0.12, "moved_sideways_ang": 0.0, "neighbours_ang": "1 Al at 2.615, 2 Al at 2.710, 2 Al at 2.737, 2 Nb at 2.815", "bader_charge_e": -0.13}, {"element": "Al", "depth_ang": 1.03, "moved_outwards_ang": 0.21, "moved_sideways_ang": 0.0, "neighbours_ang": "2 Nb at 2.716, 4 Al at 2.737, 1 Nb at 2.906, 4 Al at 2.990", "bader_charge_e": 0.3}, {"element": "Nb", "depth_ang": 1.22, "moved_outwards_ang": 0.01, "moved_sideways_ang": 0.0, "neighbours_ang": "3 Al at 2.717, 4 Al at 2.815, 4 Al at 2.893", "bader_charge_e": -0.18}], "outermost_atoms_of_the_lower_face": [{"element": "Al", "depth_ang": 0.0, "moved_outwards_ang": 0.05, "moved_sideways_ang": 0.0, "neighbours_ang": "2 Nb at 2.715, 1 Nb at 2.810, 4 Al at 2.850", "bader_charge_e": 0.18}, {"element": "Nb", "depth_ang": 0.17, "moved_outwards_ang": -0.12, "moved_sideways_ang": 0.0, "neighbours_ang": "1 Al at 2.605, 2 Al at 2.715, 4 Al at 2.778", "bader_charge_e": -0.86}, {"element": "Al", "depth_ang": 1.3, "moved_outwards_ang": 0.1, "moved_sideways_ang": 0.0, "neighbours_ang": "2 Al at 2.710, 1 Al at 2.777, 2 Nb at 2.778, 2 Al at 2.850, 2 Al at 2.931, 2 Nb at 2.950", "bader_charge_e": 0.35}], "structure": {"cell_ang": [[5.071, 0.0, 0.0], [2.175, 4.581, 0.0], [0.0, 0.0, 27.4]], "atoms_ang": ["Nb 1.448 -2.290 6.371", "Al -2.175 -4.581 6.204", "Al -1.087 -2.290 7.506", "Al 0.361 -4.581 7.506", "Nb 2.896 -4.581 9.013", "Al -0.727 -6.871 8.976", "Al 0.361 -4.581 10.283", "Al 1.809 -6.871 10.283", "Nb 4.344 -6.871 11.669", "Al 0.721 -9.161 11.669", "Al 1.809 -6.871 13.024", "Al 3.257 -9.161 13.024", "Nb 5.792 -9.161 14.379", "Al 2.169 -11.452 14.379", "Al 3.257 -9.161 15.734", "Al 4.705 -11.452 15.734", "Nb 7.240 -11.452 17.097", "Al 3.617 -13.742 17.093", "Al 4.705 -11.452 18.419", "Al 6.153 -13.742 18.419", "Nb 8.688 -13.742 19.812", "Al 5.065 -16.033 20.004", "Al 6.153 -13.742 21.034", "Al 7.601 -16.033 21.034"]}}, "notes_on_the_results": {"doubts": ["From either of two starts, a single point for PBEsol's value kept under half the moments of the state that it repeats, so it may be another magnetic state's.", "From either of two starts, a single point for RPBE's value kept under half the moments of the state that it repeats, so it may be another magnetic state's.", "r²SCAN gave the host's atoms at the faces moments of up to 0.48 μB, though the crystal isn't a magnet. It tends to overstate metals' magnetism."]}, "run_times": ["r²SCAN relaxation of the crystal, in VASP (4 atoms): 722 s on 16 vCPUs (Intel Xeon).", "a search of cuts and their faces on the learned potential PET-MAD, 2 runs (24 atoms): 371 to 476 s each on 16 vCPUs (Intel Xeon).", "r²SCAN relaxation of a slab, in VASP, 7 runs (24 to 48 atoms): 528 to 1,645 s each on 32 vCPUs (AMD EPYC, Intel Xeon).", "r²SCAN trial of moments, in VASP, 2 runs (24 atoms): 792 to 1,022 s each on 32 vCPUs (AMD EPYC).", "r²SCAN relaxation of a slab, from a shake, in VASP (24 atoms): 1,701 s on 32 vCPUs (AMD EPYC).", "r²SCAN single point of a slab, in VASP, 5 runs (24 atoms): 280 to 2,774 s each on 32 vCPUs (AMD EPYC).", "r²SCAN single point of the closed cell, in VASP (24 atoms): 258 s on 32 vCPUs (AMD EPYC).", "r²SCAN single point of a partly opened cut, in VASP, 11 runs (24 atoms): 301 to 2,247 s each on 32 vCPUs (AMD EPYC, Intel Xeon).", "PBEsol relaxation of the crystal, in VASP (4 atoms): 96 s on 16 vCPUs (AMD EPYC).", "PBEsol single point of the closed cell, in VASP (24 atoms): 175 s on 32 vCPUs (AMD EPYC).", "PBEsol single point of a slab, in VASP, 3 runs (24 atoms): 256 to 1,166 s each on 32 vCPUs (AMD EPYC).", "PBEsol single point of a partly opened cut, in VASP (24 atoms): 364 s on 32 vCPUs (AMD EPYC).", "RPBE relaxation of the crystal, in VASP (4 atoms): 73 s on 16 vCPUs (AMD EPYC).", "RPBE single point of the closed cell, in VASP (24 atoms): 157 s on 32 vCPUs (AMD EPYC).", "RPBE single point of a slab, in VASP, 3 runs (24 atoms): 320 to 930 s each on 32 vCPUs (Intel Xeon).", "RPBE single point of a partly opened cut, in VASP (24 atoms): 208 s on 32 vCPUs (AMD EPYC).", "r²SCAN+rVV10 single point of the closed cell, in VASP (24 atoms): 355 s on 32 vCPUs (AMD EPYC).", "r²SCAN+rVV10 single point of a slab, in VASP, 2 runs (24 atoms): 1,244 to 1,370 s each on 32 vCPUs (AMD EPYC).", "r²SCAN+rVV10 single point of a partly opened cut, in VASP (24 atoms): 361 s on 32 vCPUs (AMD EPYC).", "a search of faces in a wider cell on the learned potential PET-MAD, 6 runs (48 atoms): 613 to 1,604 s each on 16 vCPUs (AMD EPYC, Intel Xeon).", "r²SCAN phonons and stiffness of the unstrained crystal, in VASP (32 atoms): 5,126 s on 32 vCPUs (AMD EPYC)."]}